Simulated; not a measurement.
{"formula": "IrSbS4", "space_group": "C2/m", "property": "Seebeck coefficient against doping and temperature", "of": {"carriers": "electrons"}, "method": {"name": "Boltzmann equation at a constant relaxation time, on r²SCAN's bands with spin–orbit coupling and without rVV10", "program": "The DFT code and BoltzTraP2 26.3.1", "known_error": "In our only tests with gaps over 1 eV in r²SCAN, on three oxides and TiCoSb, whose gaps reach 2.2 eV, it fell short of all 14 measured coefficients, typically by a third."}, "notes": ["BoltzTraP2 interpolated the bands from 624 k-points that symmetry leaves distinct, and misses further points near the edges by about 1 meV.", "Each mass is that of one parabolic band with as many electrons and the same conductivity or Seebeck coefficient. Those are of the electrons alone, and count the undoped crystal's own among them.", "The values without an axis are for grains of all orientations side by side. In so low a symmetry the axes are the conductivity's principal ones, which are found anew at each doping and temperature.", "While one sign of carrier conducts, the coefficient depends on how the relaxation time changes with energy, and not on its length. The second set of values has scattering in proportion to the density of states, which in doped crystals missed measurements by more, nearly always falling short, and sometimes had the wrong sign.", "Doping only moves the Fermi level in the static crystal's bands, which is crude at 10²¹ per cm³. Phonon drag and polarons are left out, and whether the crystal can be so doped or so heated isn't calculated.", "The remaining notes are on the crystal's structure and ground state.", "The gap in r²SCAN+rVV10 is typically 20 to 30% too narrow, by our tests."], "caution": "Some of these results are doubtful; see the notes after them.", "structure": {"cell": {"a": 12.655, "b": 3.603, "c": 6.203, "beta": 117.77}, "sites": [["Ir", "2a", 0, 0, 0], ["Sb", "2d", 0, 0.5, 0.5], ["S", "4i", 0.1238, 0, 0.8083], ["S", "4i", 0.3874, 0, 0.7421]], "relaxed_in": "r²SCAN+rVV10", "starting_structure": "a calculated one from the Alexandria database"}, "values": {"net_doping_per_cm3": [1e+18, 1e+19, 1e+20, 1e+21], "seebeck_coefficient_microvolt_per_K": {"300 K": [-496, -311, -176, -83], "600 K": [-680, -483, -297, -143], "900 K": [-612, -554, -360, -179]}, "seebeck_coefficient_with_scattering_by_density_of_states_microvolt_per_K": {"300 K": [-356, -166, -21, -9], "600 K": [-515, -318, -135, -34], "900 K": [-573, -412, -221, -77]}, "seebeck_coefficient_by_axis_microvolt_per_K": {"best conducting": {"300 K": [-487, -302, -170, -83], "600 K": [-678, -482, -296, -148], "900 K": [-567, -558, -366, -188]}, "second": {"300 K": [-504, -319, -180, -79], "600 K": [-680, -483, -295, -140], "900 K": [-662, -552, -357, -175]}, "third": {"300 K": [-510, -324, -184, -96], "600 K": [-688, -491, -302, -134], "900 K": [-644, -545, -350, -162]}}, "conductivity_over_relaxation_time_1e18_per_ohm_m_s": {"300 K": [0.046, 0.44, 3.4, 20], "600 K": [0.025, 0.25, 2.3, 17], "900 K": [0.021, 0.18, 1.7, 15]}, "conductivity_over_relaxation_time_by_axis_1e18_per_ohm_m_s": {"best conducting": {"300 K": [0.07, 0.66, 4.9, 28], "600 K": [0.036, 0.36, 3.3, 25], "900 K": [0.032, 0.26, 2.6, 22]}, "second": {"300 K": [0.048, 0.46, 3.7, 23], "600 K": [0.027, 0.27, 2.5, 19], "900 K": [0.022, 0.19, 1.9, 16]}, "third": {"300 K": [0.019, 0.18, 1.5, 9.7], "600 K": [0.011, 0.11, 1.1, 8.1], "900 K": [0.0094, 0.082, 0.8, 6.6]}}, "undoped_seebeck_coefficient_microvolt_per_K": {"600 K": -15, "900 K": 50}, "undoped_seebeck_coefficient_with_scattering_by_density_of_states_microvolt_per_K": {"600 K": -786, "900 K": -400}, "undoped_seebeck_coefficient_by_axis_microvolt_per_K": {"best conducting": {"600 K": 184, "900 K": 196}, "second": {"600 K": -286, "900 K": -179}, "third": {"600 K": -266, "900 K": -115}}, "undoped_conductivity_over_relaxation_time_1e18_per_ohm_m_s": {"600 K": 0.00012, "900 K": 0.011}, "undoped_conductivity_over_relaxation_time_by_axis_1e18_per_ohm_m_s": {"best conducting": {"600 K": 0.00021, "900 K": 0.02}, "second": {"600 K": 0.00011, "900 K": 0.0095}, "third": {"600 K": 4.8e-05, "900 K": 0.0043}}, "undoped_carriers_of_each_sign_per_cm3": {"600 K": 2600000000000000.0, "900 K": 3e+17}, "fermi_level_above_the_conduction_band_bottom_eV": {"300 K": [-0.07, -0.01, 0.06, 0.17], "600 K": [-0.25, -0.13, -0.01, 0.14], "900 K": [-0.45, -0.28, -0.1, 0.1]}, "conductivity_mass_in_electron_masses": {"300 K": [0.62, 0.65, 0.84, 1.4], "600 K": [1.1, 1.1, 1.2, 1.6], "900 K": [1.6, 1.6, 1.6, 1.9]}, "seebeck_mass_in_electron_masses": {"300 K": [1.0, 1.1, 1.7, 2.9], "600 K": [2.1, 2.1, 2.3, 2.8], "900 K": [2.5, 2.5, 2.5, 2.7]}, "highest_power_factor_over_relaxation_time_1e10_W_per_m_K2_s": {"300 K": 14, "600 K": 35, "900 K": 48}, "doping_at_that_power_factor_per_cm3": {"300 K": 7e+20, "600 K": 9e+20, "900 K": 1e+21}, "seebeck_coefficient_at_that_power_factor_microvolt_per_K": {"300 K": -99, "600 K": -147, "900 K": -179}, "with_a_coefficient_of_at_least_100_microvolt_per_K": {"highest_power_factor_over_relaxation_time_1e10_W_per_m_K2_s": {"300 K": 14}, "doping_at_that_power_factor_per_cm3": {"300 K": 6e+20}, "seebeck_coefficient_at_that_power_factor_microvolt_per_K": {"300 K": -100}}, "gap_of_these_bands_eV": 1.2}, "ground_state": {"method": "r²SCAN+rVV10", "program": "dft", "energy_above_hull_meV_per_atom": 0, "magnetic_order": "none"}, "notes_on_the_results": {"notes": ["The undoped crystal's own electrons and holes change the coefficient by 10 μV/K or more up to 10¹⁸ per cm³ at 900 K, and the second set's often at heavier doping and lower temperature too. Those values hang on the gap, and on giving electrons and holes the same relaxation time. r²SCAN usually makes a gap too narrow. HSE06 gives these bands a gap of 1.78 eV.", "The bands have a gap of 1.20 eV, against a gap of 1.21 eV without spin–orbit coupling.", "Within 0.3 eV of their bottom, the conduction bands have minima at the zone-boundary point k = (1, 0, −0.5) (one valley) and at a point near k = (0.99, 0.44, 0) (2 valleys, 0.06 eV higher). Here k is in the reciprocal axes of the conventional cell. Valleys with a barrier of under 15 meV between them count as one.", "The undoped values hang on the gap, and the coefficient above all on the assumption that electrons and holes have the same relaxation time. At 900 K the two sets disagree even in its sign, so the bands alone don't settle it. At 600 K they hold only for a perfect crystal, since a real one's defects can outnumber so few carriers. At 600 K the coefficient can be tens of μV/K off, since the sums count no state over 18 kT from the Fermi level. At 300 K the gap is too wide for the sums to give them.", "The highest power factor is sought among the dopings of 10¹⁷ to 10²¹ per cm³ that give the coefficient the carriers' own sign, and leave the Fermi level within 0.5 eV of the gap. At 900 K it is still rising at one of those limits. At 300 K its coefficient is under 100 μV/K in size, so the carriers' own conduction of heat would leave a poor thermoelectric."]}, "run_times": {"this_property": ["r²SCAN single point, 2 runs (6 atoms): 6 s (80 k-points) and 11 s (324 k-points) on 4 vCPUs (AMD EPYC).", "r²SCAN single point with band energies, 3 runs (6 atoms, 80 k-points): from 6 s (bands at 15 k-points) to 12 s (bands at 159 k-points) on 4 vCPUs (AMD EPYC), summing to 25 s.", "r²SCAN+SOC single point with band energies, 3 runs (6 atoms, 80 k-points): from 13 s (bands at 95 k-points) to 32 s (bands at 305 k-points) on 16 vCPUs (Intel Xeon), summing to 64 s.", "BoltzTraP2, band interpolation and Boltzmann transport (6 atoms, 6 bands, 624 irreducible k-points): 9 s on 4 vCPUs (AMD EPYC).", "BoltzTraP2, band interpolation and search for valleys (6 atoms, 6 bands, 624 irreducible k-points): 6 s on 4 vCPUs (AMD EPYC).", "Together these used 21 vCPU-minutes."]}}